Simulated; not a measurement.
{"formula": "MgCo3MnO8", "space_group": "C2", "property": "lattice thermal conductivity", "of": {"temperature_K": 600}, "method": {"name": "the phonons' Boltzmann equation with three-phonon, four-phonon and isotope scattering but none by spins, and wave-like tunnelling between branches, on forces from r²SCAN+U", "program": "The DFT code, phono3py 4.13 and FourPhonon 1.3, with our own scripts for the force constants", "known_error": "In our test of r²SCAN near 300 K on 44 crystals that are bonded in three dimensions, it lay typically 13% above single crystals' measured values and 50% above polycrystals', and one in ten was off by a factor of 2. None of those was a metal or a magnet, or held hydrogen."}, "notes": ["The conductivity is a mean over directions, for the perfect lattice as it is at 0 K, whether or not that survives to this temperature.", "The force constants were fitted to the forces in 70 randomly displaced supercells, with Born charges found by perturbation theory with PBEsol+U, on the crystal as relaxed in that, with a U of 3.32 eV on Co and 3.9 eV on Mn.", "The strongest bonds set the cubic forces' share, which says little of a loosely held atom.", "The carriers' medians are weighted by the heat that each mode carries, and that of the free path needn't be the product of the other two. These medians follow whichever modes still carry the heat, so more scattering can raise them.", "The carriers' speed along a direction is only its part that way, and the figures that name no direction are of the mean.", "Branches are counted from the lowest at each wavevector.", "The phonons' mesh has 630 wavevectors, and a listed mode's share of the heat is that of all its equivalent wavevectors together. The modes nearest Γ also stand for the longer waves that the mesh misses, so their shares, and those of the lowest frequencies, depend on the mesh.", "Tunnelling between branches is in the conductivity, and is left out of the shares of the heat and of the medians.", "The crystal is taken as perfectly ordered, and any mixing of its elements on one kind of site, as in a solid solution, would usually lower the conductivity, and greatly if their masses differ widely.", "An element's sites are numbered in the order in which the structure lists them.", "The heat capacity and the diffusivity too are the vibrations' alone.", "Wavevectors q are in the reciprocal axes of the conventional cell.", "The remaining notes are on the crystal's structure and ground state.", "In our tests on oxides, the gap in r²SCAN with a U missed measured ones by 0.5 eV on average, and was about as often too wide as too narrow.", "r²SCAN+U can choose the wrong magnetic order, or give one to a crystal that really has none."], "values": {"conductivity_W_per_m_K": 10, "conductivity_by_axis_W_per_m_K": {"a": 14, "b": 15, "c": 8.4}, "principal_conductivities_W_per_m_K": [2.1, 14, 15], "isotopically_pure_conductivity_W_per_m_K": 10, "conductivity_in_100_nm_grains_W_per_m_K": 8.1, "conductivity_by_axis_within_one_100_nm_grain_W_per_m_K": {"a": 11, "b": 12, "c": 6.5}, "frequency_below_which_heat_is_carried_in_100_nm_grains_cm-1": {"50%": 141, "90%": 345}, "percent_of_heat_by_the_lowest_three_branches_in_100_nm_grains": 54, "lattice_thermal_diffusivity_mm2_per_s": 2.8, "isochoric_heat_capacity_MJ_per_m3_K": 3.66, "heat_carriers": {"median_free_path_nm": 14, "median_speed_km_per_s": 4.8, "median_lifetime_ps": 3.2, "percent_of_heat_capacity_that_carries_half_the_heat": 1.7}, "heat_carriers_along_the_best_direction": {"median_speed_km_per_s": 4.2, "median_lifetime_ps": 2.9, "percent_of_heat_capacity_that_carries_half_the_heat": 1.2}, "heat_carriers_along_the_worst_direction": {"median_speed_km_per_s": 2.4, "median_lifetime_ps": 5.2, "percent_of_heat_capacity_that_carries_half_the_heat": 0.26}, "frequency_below_which_heat_is_carried_cm-1": {"50%": 121, "90%": 328}, "percent_of_heat_by_frequency_cm-1": {"0 to 50": 9, "50 to 100": 31, "100 to 150": 21, "150 to 200": 5, "200 to 250": 9, "250 to 300": 8, "300 to 350": 10, "350 to 400": 4, "over 400": 3}, "percent_of_heat_by_branch": {"1": 11, "2": 28, "3": 24, "4": 2, "5": 4, "6": 3, "7 to 39": 28}, "modes_that_carry_the_most_heat": [{"branch": 3, "at": "q = (1/5, 0, −1/7)", "equivalent_wavevectors": 2, "frequency_cm-1": 61, "speed_km_per_s": 8.3, "lifetime_ps": 24, "percent_of_heat": 3.0}, {"branch": 3, "at": "q = (0, 1/9, 0)", "equivalent_wavevectors": 2, "frequency_cm-1": 56, "speed_km_per_s": 8.5, "lifetime_ps": 27, "percent_of_heat": 2.9}, {"branch": 2, "at": "q = (0, 1/9, 0)", "equivalent_wavevectors": 2, "frequency_cm-1": 35, "speed_km_per_s": 5.3, "lifetime_ps": 64, "percent_of_heat": 2.7}, {"branch": 3, "at": "q = (1/5, 1/9, −1/7)", "equivalent_wavevectors": 4, "frequency_cm-1": 82, "speed_km_per_s": 8.2, "lifetime_ps": 13, "percent_of_heat": 2.6}, {"branch": 2, "at": "q = (1/5, 0, −1/7)", "equivalent_wavevectors": 2, "frequency_cm-1": 37, "speed_km_per_s": 5.1, "lifetime_ps": 46, "percent_of_heat": 2.1}, {"branch": 2, "at": "q = (1/5, 1/9, −1/7)", "equivalent_wavevectors": 4, "frequency_cm-1": 51, "speed_km_per_s": 5.2, "lifetime_ps": 24, "percent_of_heat": 1.9}, {"branch": 3, "at": "q = (1/5, 1/9, 0)", "equivalent_wavevectors": 4, "frequency_cm-1": 83, "speed_km_per_s": 8.0, "lifetime_ps": 7.8, "percent_of_heat": 1.7}, {"branch": 3, "at": "q = (0, 2/9, 1/7)", "equivalent_wavevectors": 4, "frequency_cm-1": 116, "speed_km_per_s": 7.8, "lifetime_ps": 6.4, "percent_of_heat": 1.0}], "heat_capacity_weighted_anharmonic_linewidth_percent_of_frequency": 1.8, "cubic_forces_at_classical_thermal_displacements_percent_of_harmonic": 19, "four_phonon_percent_of_heat_carrying_phonons_scattering": 14, "tunnelling_percent_of_conductivity": 7}, "structure": {"cell": {"a": 9.68, "b": 5.608, "c": 6.811, "beta": 134.11}, "sites": [["Mg", "2a", 0, 0, 0], ["Co", "2b", 0, 0.7515, 0.5], ["Co", "4c", 0.2395, 0.496, 0.4756], ["Mn", "2b", 0, 0.2427, 0.5], ["O", "4c", 0.0661, 0.2331, 0.2936], ["O", "4c", 0.0677, 0.7589, 0.2967], ["O", "4c", 0.1788, 0.9928, 0.7047], ["O", "4c", 0.1841, 0.4975, 0.6942]], "relaxed_in": "r²SCAN+U (U = 2.3 eV on Co and 1.7 eV on Mn)", "starting_structure": "a calculated one from the Materials Project"}, "ground_state": {"method": "r²SCAN+U", "program": "dft", "energy_above_hull_meV_per_atom": 79, "magnetic_order": "antiferromagnetic"}, "notes_on_the_results": {"notes": ["The direction of the lowest principal value lies 2° from the normal to a and b.", "The forces are those of the antiferromagnetic state that was calculated, at 0 K. Its spins or orbitals then have less symmetry than the crystal, so the fit averages the force constants over their domains, and misses the harmonic forces by 1.0%. Heat that the spins carry is left out, and so is their scattering of phonons. That scattering would lower the lattice's part, above all where the spins are disordered. In our test at 300 K, MnF₂, MnO and MnTe, and NiO and Fe₂O₃ with a U, came out at 0.7 to 1.4 times their measured conductivities, but Cr₂O₃ at 3.4 times.", "The conductivity would be 20% higher without four-phonon scattering, and unchanged in the relaxation-time approximation.", "Our own correction for the longest sound waves, which phono3py's mesh samples poorly, gives 9% of the conductivity.", "The grains' walls are taken to scatter every phonon. The conductivity in grains includes 0.72 W/(m K) of tunnelling, which was calculated again with the walls' scattering added to the modes' widths. The values by axis within one grain include tunnelling.", "Tunnelling isn't calculated again for the mean values without four-phonon scattering and with one isotope of each element, but is held at 0.72 W/(m K).", "By the fitted force constants, the lowest optical mode at Γ is 167 cm⁻¹, moving the atoms mostly along a, with 91% of its kinetic energy on Mg; and the lowest mode of the waves that double the cell, at q = (0, 0, 1/2), is 52 cm⁻¹, moving the atoms mostly along a, with 51% of its kinetic energy on Co (35% on Co2 and 16% on Co1), 34% on O and 15% on Mn. A mode can be low because its atoms are heavy, so these shares needn't show which atom is held most loosely.", "A separate calculation of its harmonic spectrum, by frozen waves, found no imaginary mode at its own wavevectors.", "The remaining notes are on the crystal's structure and ground state.", "Another structure of this formula, one from the Materials Project in space group Cm, lies 11 meV per atom below the crystal."]}, "run_times": {"this_property": ["Drawing of randomly displaced supercells: 2 s on 4 vCPUs (AMD EPYC).", "r²SCAN+U single point, 74 runs (spin-polarised): from 69 s (78 atoms, 9 k-points) to 17 min (130 atoms, 12 k-points) on 16 vCPUs, summing to 6.8 h.", "PBEsol+U single point, 2 runs (26 atoms, 32 k-points, spin-polarised): 41 to 87 s each on 4 vCPUs (Intel Xeon).", "PBEsol+U single point, 2 runs (26 atoms, spin-polarised): 67 s (192 k-points) and 72 s (168 k-points) on 16 vCPUs (Intel Xeon).", "PBEsol+U search for the lowest filling of the orbitals (26 atoms, 12 k-points, spin-polarised, light settings): 8.5 min on 4 vCPUs (Intel Xeon).", "PBEsol+U relaxation (26 atoms, 80 k-points, spin-polarised, 5 steps): 2.0 min on 16 vCPUs (Intel Xeon).", "PBEsol+U single point with band energies, 2 runs (26 atoms, 168 k-points, spin-polarised): 82 s (bands at 68 k-points) and 3.1 min (bands at 271 k-points) on 16 vCPUs (Intel Xeon).", "PBEsol+U DFPT permittivity and Born charges with their ground state (26 atoms, 100 k-points, further k-points of its own for the field's response, spin-polarised): 3.9 min on 16 vCPUs (Intel Xeon).", "phono3py and FourPhonon, phonon Boltzmann transport with three-phonon scattering and randomly sampled four-phonon processes, after a fit of force constants to given forces (13 atoms, 630 three-phonon q-points): 10 min on 16 vCPUs (AMD EPYC).", "Together these used 115 vCPU-hours."]}}